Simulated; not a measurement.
{"subject": "A step of wet etching: the Hf–N bond of Hf(OH)₃–NHHf(OH)₃, attacked in water by H₃PO₄, with 3 further water molecules", "context": "The cluster is a free molecule that stands for one site of the oxidised surface of a nitride of Hf, with no lattice to hold it. A metal starts with at most four neighbours here, fewer than it has in many solids, and so may react far more easily than its film. Its levels include its uptake of water, which is taken to be fast, so they aren't like for like with a nonmetal's. It can take up only the case's own few waters, which it shares with any second metal, so it may still have too few. The etchant is met in hot phosphoric acid. Clusters and etchants are crossed systematically, so this needn't be a workable etch, and one step's rate isn't a film's etch rate.", "cluster_smiles": "[OH][Hf]([OH])([OH])[NH:2][Hf:1]([OH])([OH])[OH]", "etchant_smiles": "[OH:3]P(O)(O)=O", "numbered_atoms": "1 is the centre, 2 leaves it, and 3 or an atom like it attacks. Protons on N, O, S and halogens are free to move, so the names are of the starting forms.", "total_charge": 0, "method": {"search": "A learned potential (OrbMol-v2), with a correction for the solvent that we fitted to DFT, searched at random for the complexes, intermediates and saddles, with protons passing directly or by way of the other molecules. It kept only paths on which the named etchant breaks the named bond, though a water may bind the centre too, and which leave the cluster's other bonds whole. So an attack by another of the molecules, on another bond or on a capping group may be faster. It also left out structures with a further bridge to a metal, which can be much lower. Most of that search ran on a quicker network that we taught to copy the potential, which then refined the lowest. A second search tried more of the waters on each metal, and other ways of sharing them and their protons, at the minima and saddles of the likelier paths, and a third did so again at those that then seemed to decide the barrier. DFT converged those that seemed clearly lower, and ωB97M-V chose among them. B3LYP-D4 binds each of a metal's ligands about 10 kJ/mol more weakly than ωB97M-V. That, and its liking for H₃O⁺, were then allowed for in choosing those forms, the paths and the side wells. All structures are closed shells, so no path by way of radicals, or of the solid's own electrons and holes, was searched.", "structures_and_vibrations": "B3LYP-D4 in PySCF, in a C-PCM continuum of water with SMD's radii (but at least 2 Å for metals), then converged the lowest candidates, followed each saddle downhill to both its ends by relaxations in short steps, and gave the vibrations, by differences of its forces. Its basis is def2-SVP on H to F, and def2-TZVP on heavier atoms without the main groups' f functions, with diffuse functions on N, chalcogens and halogens. Every structure, vibration and energy here is from DFT or beyond. ", "energies": "Final energies are single points by PySCF, in the def2-TZVPD basis with density fitting, in SMD's continuum of water at 25 °C, with SMD18's radii for Br and I and at least 2 Å for each metal. Elements past Kr have def2's scalar-relativistic core potentials, and there is no other relativity, no spin–orbit coupling and no counterpoise correction. The second continuum is C-PCM, with 1.2 times the van der Waals radii (1.32 Å for H, and at least 2.4 Å for metals) and no surface tensions. The values in a vacuum are on the same structures. There most ions with two or more negative charges don't bind their last electrons, which only the basis holds in. CCSD(T) is a composite estimate of its basis limit in a vacuum, with ωB97M-V's solvation energy added: Hartree–Fock in quadruple zeta, MP2's correlation extrapolated from triple and quadruple zeta (both by PySCF), and Psi4's DLPNO-CCSD(T) less its local MP2 in triple zeta, with its normal cut-offs, but for a tight one on pairs and looser ones on triples. The bases are jun-cc-pV(n+d)Z for H, B to F and Al to Cl, cc-pwCVnZ for the d block, and aug-cc-pwCVnZ less its highest diffuse shell for the heavier p block, with core potentials from Cu on. The d block's outer cores and the heavier p block's d shells are correlated, and other cores are frozen. On 14 small reactions of ours, the local approximation was 0.014 eV (0.6% of their mean size) from canonical CCSD(T) on average, and at most 0.04 eV (3%), and bound every complex a little too weakly.", "charges_and_bond_orders": "Charges, Wiberg's bond orders (both in intrinsic atomic orbitals) and frontier levels are ωB97M-V's in SMD. Atoms are numbered by their lines in that point's own structure, and angles are in degrees.", "free_energies": "A free energy adds to each method's energy the zero-point and thermal terms of a rigid rotor and harmonic oscillator, with Grimme's free-rotor entropy for soft modes, at 1 mol/L. Each state is the lowest arrangement that was found for it, with no symmetry number or entropy of conformers, so values are for one bond. Changes of conformer and of hydrogen bonds, the moves of protons away from an intermediate's centre or within the reactants' and products' complexes, and a metal's uptake of water are all taken to be fast.", "barriers_and_rates": "The barrier is the largest rise in free energy along the path, from the separate reactants, their complex, or any intermediate that is reached before that rise's top. B3LYP-D4, with estimated thermal terms, judges which minima off the path are so reached. But where such a minimum seemed deep enough to raise the barrier, and its way in lay within about 30 kJ/mol of that top, ωB97M-V at 25 °C settles it for all methods. Every method's barrier is along the path that is lowest by ωB97M-V, which needn't be its own lowest. Rates are Eyring's, with no tunnelling or recrossing. The continuum is that of pure water at 25 °C at every temperature, which is a rough stand-in for a hot or concentrated bath, and its own entropy is counted in the energy. Bringing molecules together costs a gas's entropy here, so a barrier from the separate reactants probably grows too fast with temperature, by roughly 15 kJ/mol in 100 K, and these rates give no reliable activation energy."}, "known_errors": "These calculations missed their check against measurements, in every method. On 31 measured rates of molecules in water, ωB97M-V's barriers are 13 kJ/mol (17%) off on average, which is over a hundredfold in rate. It orders 49 of 53 clearly different pairs of molecules' rates rightly, but its differences are about as far off as the measured ones are large. Against 19 etch rates of Si, Ge and their compounds, each taken as one site's barrier, it's 27 kJ/mol (30%) off, and orders only 16 of 21 clear pairs rightly, so it doesn't predict selectivities. Its 22 activation energies are 30 kJ/mol (51%) too low on average. No molecule tested an oxidation, fluoride's attack on Si, or any bond of Si or Ge but Si–O, and nothing tested HfO₂, ZrO₂, a low-k film or any III–V compound but AlN. For metals, ωB97M-V's barriers are 15 kJ/mol (29%) too low on average for eight exchanges on dissolved Al and Ga. Against nine etch rates of metals' oxides they are 44 (54%) too low, and order only 8 of 14 clear pairs rightly. In our own tests, three new searches in place of the one, with an earlier and less thorough way of following them up, moved 102 barriers by 4 kJ/mol (6%) on average, 13 of them by over 10, and by at most 26. Converging and vibrating the structures again in a triple-zeta basis on every atom moved 21 smaller cases' barriers by 1.2 kJ/mol (1.4%) on average, and by at most 4. The forces leave out the grid's response. Adding it, on a finer grid, moved 34 structures' free energies by 0.3 kJ/mol on average (0.4% of a typical barrier), and by at most 3.", "separate_reactants": {"about": "The zero of every level is the cluster alone at 1 mol/L, and the etchant together with its waters at 1 mol/L, each in the continuum. Its metal has taken up no more water there, so the other levels include any that it then binds.", "cluster": {"centre": "Hf6", "centre's_charge": 1.81, "centre's_neighbours": [{"atoms": "Hf6–N5", "group": "NH(Hf), which leaves", "length_ang": 2.059, "bond_order": 0.9, "charge": -1.08, "hydrogen_bonds_accepted": 0}, {"atoms": "Hf6–O7", "group": "OH", "length_ang": 1.986, "bond_order": 0.88, "charge": -0.89, "hydrogen_bonds_accepted": 0, "angle_from_the_leaving_atom": 102}, {"atoms": "Hf6–O8", "group": "OH", "length_ang": 2.0, "bond_order": 0.86, "charge": -0.87, "hydrogen_bonds_accepted": 0, "angle_from_the_leaving_atom": 110}, {"atoms": "Hf6–O9", "group": "OH", "length_ang": 2.008, "bond_order": 0.83, "charge": -0.89, "hydrogen_bonds_accepted": 0, "angle_from_the_leaving_atom": 111}], "highest_filled_eV": -9.522, "lowest_empty_eV": 0.523}, "etchant_with_its_waters": {"molecules": "H₃PO₄ + 3 H₂O", "highest_filled_eV": -11.023, "imaginary_modes_counted_as_real_per_cm": ["14i"]}}, "mechanism": "binding first: the metal takes a new group, beside its waters or in place of one, and the bond breaks afterwards", "lowest_path_found": [{"point": "the reactants' complex", "molecules": "Hf₂H₁₄NO₉⁺ + H₂PO₄⁻", "free_energy_at_25_C_kJ_per_mol": {"ωB97M-V": -178.8, "PBE0-D3(BJ)": -163.1, "r²SCAN-D4": -177.3, "LC-ωPBE-D3(BJ)": -186.3, "ωB97M-V in C-PCM": -201.6}, "energy_without_thermal_terms_by_ωB97M-V_kJ_per_mol": -264.9, "centre": "Hf6", "centre's_charge": 1.83, "centre's_neighbours": [{"atoms": "Hf6–N5", "group": "NH₂(Hf), which leaves", "length_ang": 2.187, "bond_order": 0.61, "charge": -0.98, "hydrogen_bonds_accepted": 0}, {"atoms": "Hf6–O7", "group": "OH", "length_ang": 2.005, "bond_order": 0.81, "charge": -0.83, "hydrogen_bonds_accepted": 1, "angle_from_the_leaving_atom": 108}, {"atoms": "Hf6–O8", "group": "OH₂", "length_ang": 2.258, "bond_order": 0.37, "charge": -0.72, "hydrogen_bonds_accepted": 0, "angle_from_the_leaving_atom": 81}, {"atoms": "Hf6–O9", "group": "OH", "length_ang": 2.032, "bond_order": 0.77, "charge": -0.81, "hydrogen_bonds_accepted": 1, "angle_from_the_leaving_atom": 94}, {"atoms": "Hf6–O17", "group": "OH", "length_ang": 1.995, "bond_order": 0.89, "charge": -0.85, "hydrogen_bonds_accepted": 0, "angle_from_the_leaving_atom": 121}]}, {"point": "saddle 1", "what": "Between the two ends of its descents, Hf6–O14 forms.", "unstable_mode_per_cm": "60i", "that_mode_mostly_changes": ["Hf6–O14"], "free_energy_at_25_C_kJ_per_mol": {"ωB97M-V": -158.7, "PBE0-D3(BJ)": -145.8, "r²SCAN-D4": -162.1, "LC-ωPBE-D3(BJ)": -170.2, "ωB97M-V in C-PCM": -181.3}, "energy_without_thermal_terms_by_ωB97M-V_kJ_per_mol": -246.8, "centre": "Hf6", "centre's_charge": 1.81, "centre's_neighbours": [{"atoms": "Hf6–N5", "group": "NH₂(Hf), which leaves", "length_ang": 2.236, "bond_order": 0.52, "charge": -0.99, "hydrogen_bonds_accepted": 0}, {"atoms": "Hf6–O7", "group": "OH₂", "length_ang": 2.239, "bond_order": 0.39, "charge": -0.73, "hydrogen_bonds_accepted": 0, "angle_from_the_leaving_atom": 84}, {"atoms": "Hf6–O8", "group": "OH", "length_ang": 1.993, "bond_order": 0.89, "charge": -0.88, "hydrogen_bonds_accepted": 0, "angle_from_the_leaving_atom": 131}, {"atoms": "Hf6–O9", "group": "OH", "length_ang": 1.991, "bond_order": 0.9, "charge": -0.85, "hydrogen_bonds_accepted": 0, "angle_from_the_leaving_atom": 117}, {"atoms": "Hf6–O14", "group": "O(P)", "length_ang": 3.216, "bond_order": 0.06, "charge": -1.02, "hydrogen_bonds_accepted": 2, "angle_from_the_leaving_atom": 75}, {"atoms": "Hf6–O17", "group": "OH", "length_ang": 2.053, "bond_order": 0.7, "charge": -0.82, "hydrogen_bonds_accepted": 1, "angle_from_the_leaving_atom": 86}]}, {"point": "intermediate 1", "what": "an intermediate with the bond whole, and a new group other than water on the metal", "molecules": "Hf₂H₁₄PNO₁₂ + H₂O", "free_energy_at_25_C_kJ_per_mol": {"ωB97M-V": -211.6, "PBE0-D3(BJ)": -193.3, "r²SCAN-D4": -208.5, "LC-ωPBE-D3(BJ)": -219.5, "ωB97M-V in C-PCM": -244.2}, "energy_without_thermal_terms_by_ωB97M-V_kJ_per_mol": -306.8, "centre": "Hf6", "centre's_charge": 1.69, "centre's_neighbours": [{"atoms": "Hf6–N5", "group": "NH₂(Hf), which leaves", "length_ang": 2.255, "bond_order": 0.51, "charge": -0.96, "hydrogen_bonds_accepted": 0}, {"atoms": "Hf6–O7", "group": "OH", "length_ang": 2.003, "bond_order": 0.86, "charge": -0.86, "hydrogen_bonds_accepted": 0, "angle_from_the_leaving_atom": 92}, {"atoms": "Hf6–O8", "group": "OH₂", "length_ang": 2.232, "bond_order": 0.4, "charge": -0.7, "hydrogen_bonds_accepted": 0, "angle_from_the_leaving_atom": 166}, {"atoms": "Hf6–O9", "group": "OH₂", "length_ang": 2.275, "bond_order": 0.34, "charge": -0.73, "hydrogen_bonds_accepted": 0, "angle_from_the_leaving_atom": 80}, {"atoms": "Hf6–O12", "group": "O(P)", "length_ang": 2.112, "bond_order": 0.53, "charge": -0.95, "hydrogen_bonds_accepted": 0, "angle_from_the_leaving_atom": 92}, {"atoms": "Hf6–O17", "group": "OH", "length_ang": 1.965, "bond_order": 0.96, "charge": -0.81, "hydrogen_bonds_accepted": 0, "angle_from_the_leaving_atom": 97}]}, {"point": "saddle 2", "what": "Between the two ends of its descents, Hf6–O14 forms.", "unstable_mode_per_cm": "95i", "that_mode_mostly_changes": ["Hf6–O14"], "free_energy_at_25_C_kJ_per_mol": {"ωB97M-V": -194.0, "PBE0-D3(BJ)": -161.4, "r²SCAN-D4": -182.7, "LC-ωPBE-D3(BJ)": -196.4, "ωB97M-V in C-PCM": -211.7}, "energy_without_thermal_terms_by_ωB97M-V_kJ_per_mol": -292.1, "centre": "Hf6", "centre's_charge": 1.71, "centre's_neighbours": [{"atoms": "Hf6–N5", "group": "NH₂(Hf), which leaves", "length_ang": 2.253, "bond_order": 0.51, "charge": -0.95, "hydrogen_bonds_accepted": 0}, {"atoms": "Hf6–O7", "group": "OH", "length_ang": 2.003, "bond_order": 0.88, "charge": -0.84, "hydrogen_bonds_accepted": 0, "angle_from_the_leaving_atom": 90}, {"atoms": "Hf6–O9", "group": "OH₂", "length_ang": 2.324, "bond_order": 0.32, "charge": -0.68, "hydrogen_bonds_accepted": 0, "angle_from_the_leaving_atom": 165}, {"atoms": "Hf6–O12", "group": "O(P)", "length_ang": 2.111, "bond_order": 0.57, "charge": -0.99, "hydrogen_bonds_accepted": 0, "angle_from_the_leaving_atom": 116}, {"atoms": "Hf6–O14", "group": "O(P)", "length_ang": 2.939, "bond_order": 0.11, "charge": -1.05, "hydrogen_bonds_accepted": 1, "angle_from_the_leaving_atom": 70}, {"atoms": "Hf6–O16", "group": "OH₂", "length_ang": 2.311, "bond_order": 0.32, "charge": -0.72, "hydrogen_bonds_accepted": 0, "angle_from_the_leaving_atom": 85}, {"atoms": "Hf6–O17", "group": "OH", "length_ang": 2.001, "bond_order": 0.87, "charge": -0.85, "hydrogen_bonds_accepted": 0, "angle_from_the_leaving_atom": 96}]}, {"point": "intermediate 2", "what": "an intermediate with the bond whole, and a new group other than water on the metal", "molecules": "Hf₂H₁₄PNO₁₂ + H₂O", "free_energy_at_25_C_kJ_per_mol": {"ωB97M-V": -232.3, "PBE0-D3(BJ)": -208.0, "r²SCAN-D4": -224.6, "LC-ωPBE-D3(BJ)": -239.3, "ωB97M-V in C-PCM": -268.8}, "energy_without_thermal_terms_by_ωB97M-V_kJ_per_mol": -325.3, "centre": "Hf6", "centre's_charge": 1.71, "centre's_neighbours": [{"atoms": "Hf6–N5", "group": "NH₂(Hf), which leaves", "length_ang": 2.222, "bond_order": 0.54, "charge": -0.97, "hydrogen_bonds_accepted": 0}, {"atoms": "Hf6–O7", "group": "OH₂", "length_ang": 2.258, "bond_order": 0.38, "charge": -0.7, "hydrogen_bonds_accepted": 0, "angle_from_the_leaving_atom": 176}, {"atoms": "Hf6–O12", "group": "O(P)", "length_ang": 2.164, "bond_order": 0.52, "charge": -1.0, "hydrogen_bonds_accepted": 0, "angle_from_the_leaving_atom": 87}, {"atoms": "Hf6–O13", "group": "O(P)", "length_ang": 2.235, "bond_order": 0.4, "charge": -0.98, "hydrogen_bonds_accepted": 1, "angle_from_the_leaving_atom": 95}, {"atoms": "Hf6–O16", "group": "OH", "length_ang": 2.051, "bond_order": 0.7, "charge": -0.84, "hydrogen_bonds_accepted": 1, "angle_from_the_leaving_atom": 87}, {"atoms": "Hf6–O17", "group": "OH", "length_ang": 1.955, "bond_order": 0.99, "charge": -0.8, "hydrogen_bonds_accepted": 0, "angle_from_the_leaving_atom": 96}]}, {"point": "held point 1", "what": "No clearly lower saddle was found for this part, in which Hf6–N5 breaks. So B3LYP-D4 held that bond at a series of lengths, and relaxed each structure from its neighbour, starting from an arrangement that the learned potential had searched for. This is that scan's highest point.", "scan's_lengths_ang": [2.26, 2.4, 2.54, 2.7, 2.86, 3.02, 3.19, 3.35, 3.52, 3.68, 3.84], "scan's_B3LYP-D4_energies_above_a_minimum_with_the_bond_whole_kJ_per_mol": [28.9, 26.2, 31.4, 41.1, 51.6, 60.0, 66.0, 69.6, 71.3, 72.3, 72.7], "free_energy_at_25_C_kJ_per_mol": {"ωB97M-V": -170.4, "PBE0-D3(BJ)": -150.0, "r²SCAN-D4": -165.5, "LC-ωPBE-D3(BJ)": -172.3, "ωB97M-V in C-PCM": -195.3}, "energy_without_thermal_terms_by_ωB97M-V_kJ_per_mol": -252.6, "centre": "Hf6", "centre's_charge": 1.8, "centre's_neighbours": [{"atoms": "Hf6–N5", "group": "NH₂(Hf), which leaves", "length_ang": 3.839, "bond_order": 0, "charge": -0.97, "hydrogen_bonds_accepted": 0}, {"atoms": "Hf6–O7", "group": "OH", "length_ang": 2.044, "bond_order": 0.71, "charge": -0.85, "hydrogen_bonds_accepted": 1, "angle_from_the_leaving_atom": 76}, {"atoms": "Hf6–O12", "group": "O(P)", "length_ang": 2.172, "bond_order": 0.5, "charge": -1.0, "hydrogen_bonds_accepted": 0, "angle_from_the_leaving_atom": 69}, {"atoms": "Hf6–O13", "group": "O(P)", "length_ang": 2.204, "bond_order": 0.45, "charge": -0.99, "hydrogen_bonds_accepted": 1, "angle_from_the_leaving_atom": 77}, {"atoms": "Hf6–O16", "group": "OH", "length_ang": 1.968, "bond_order": 0.94, "charge": -0.83, "hydrogen_bonds_accepted": 0, "angle_from_the_leaving_atom": 75}, {"atoms": "Hf6–O17", "group": "OH", "length_ang": 1.998, "bond_order": 0.84, "charge": -0.82, "hydrogen_bonds_accepted": 1, "angle_from_the_leaving_atom": 174}]}, {"point": "the products' complex", "molecules": "HfH₆PO₈⁻ + HfH₁₀NO₅⁺", "free_energy_at_25_C_kJ_per_mol": {"ωB97M-V": -263.6, "PBE0-D3(BJ)": -245.0, "r²SCAN-D4": -263.3, "LC-ωPBE-D3(BJ)": -272.4, "ωB97M-V in C-PCM": -290.0}, "energy_without_thermal_terms_by_ωB97M-V_kJ_per_mol": -353.7, "centre": "Hf6", "centre's_charge": 1.81, "centre's_neighbours": [{"atoms": "Hf6–N5", "group": "NH₃(Hf), which leaves", "length_ang": 6.49, "bond_order": 0, "charge": -0.8, "hydrogen_bonds_accepted": 0}, {"atoms": "Hf6–O7", "group": "OH₂", "length_ang": 2.21, "bond_order": 0.42, "charge": -0.74, "hydrogen_bonds_accepted": 0}, {"atoms": "Hf6–O8", "group": "OH", "length_ang": 2.001, "bond_order": 0.87, "charge": -0.86, "hydrogen_bonds_accepted": 0}, {"atoms": "Hf6–O9", "group": "OH", "length_ang": 1.994, "bond_order": 0.87, "charge": -0.86, "hydrogen_bonds_accepted": 0}, {"atoms": "Hf6–O14", "group": "O(P)", "length_ang": 2.103, "bond_order": 0.58, "charge": -0.97, "hydrogen_bonds_accepted": 0}, {"atoms": "Hf6–O16", "group": "OH", "length_ang": 2.026, "bond_order": 0.76, "charge": -0.85, "hydrogen_bonds_accepted": 1}]}], "barrier": {"at_25_C_kJ_per_mol": {"ωB97M-V": 61.9, "PBE0-D3(BJ)": 58.0, "r²SCAN-D4": 59.1, "LC-ωPBE-D3(BJ)": 67.1, "ωB97M-V in C-PCM": 73.5}, "range_over_the_methods_kJ_per_mol": 15.5, "that_range_as_percent_of_ωB97M-V's_barrier": 25, "by_ωB97M-V_it_runs": "from intermediate 2 to held point 1", "its_parts_by_ωB97M-V_kJ_per_mol": {"energy_in_a_vacuum": 88.0, "the_continuum": -15.2, "zero_point_energy": -6.6, "thermal_enthalpy": 3.1, "minus_T_times_entropy": -7.4}, "the_same_rise_by_the_structures'_B3LYP-D4_kJ_per_mol": 61.8}, "rates": [{"celsius": 25, "barrier_by_ωB97M-V_kJ_per_mol": 61.9, "log10_of_the_rate_per_second_with_1_mol_per_L_of_etchant": {"ωB97M-V": 2.0, "PBE0-D3(BJ)": 2.6, "r²SCAN-D4": 2.4, "LC-ωPBE-D3(BJ)": 1.0, "ωB97M-V in C-PCM": -0.1}}, {"celsius": 80, "barrier_by_ωB97M-V_kJ_per_mol": 60.8, "log10_of_the_rate_per_second_with_1_mol_per_L_of_etchant": {"ωB97M-V": 3.9, "PBE0-D3(BJ)": 4.4, "r²SCAN-D4": 4.3, "LC-ωPBE-D3(BJ)": 3.1, "ωB97M-V in C-PCM": 2.2}}, {"celsius": 160, "barrier_by_ωB97M-V_kJ_per_mol": 59.2, "log10_of_the_rate_per_second_with_1_mol_per_L_of_etchant": {"ωB97M-V": 5.8, "PBE0-D3(BJ)": 6.3, "r²SCAN-D4": 6.2, "LC-ωPBE-D3(BJ)": 5.2, "ωB97M-V in C-PCM": 4.4}}], "another_path": {"mechanism": "binding first: the metal takes a new group, beside its waters or in place of one, and the bond breaks afterwards", "points": ["the reactants' complex", "saddle 1", "intermediate 1", {"point": "saddle 3", "what": "Between the two ends of its descents, Hf6–N5 breaks.", "unstable_mode_per_cm": "85i", "that_mode_mostly_changes": ["N5–Hf6"], "free_energy_at_25_C_kJ_per_mol": {"ωB97M-V": -154.7, "PBE0-D3(BJ)": -131.1, "r²SCAN-D4": -152.2, "LC-ωPBE-D3(BJ)": -156.5, "ωB97M-V in C-PCM": -173.3}, "energy_without_thermal_terms_by_ωB97M-V_kJ_per_mol": -250.9, "centre": "Hf6", "centre's_charge": 1.74, "centre's_neighbours": [{"atoms": "Hf6–N5", "group": "NH₂(Hf), which leaves", "length_ang": 3.232, "bond_order": 0.09, "charge": -0.98, "hydrogen_bonds_accepted": 0}, {"atoms": "Hf6–O7", "group": "OH", "length_ang": 2.003, "bond_order": 0.85, "charge": -0.86, "hydrogen_bonds_accepted": 0, "angle_from_the_leaving_atom": 71}, {"atoms": "Hf6–O8", "group": "OH", "length_ang": 2.007, "bond_order": 0.86, "charge": -0.85, "hydrogen_bonds_accepted": 0, "angle_from_the_leaving_atom": 151}, {"atoms": "Hf6–O9", "group": "OH₂", "length_ang": 2.255, "bond_order": 0.37, "charge": -0.71, "hydrogen_bonds_accepted": 0, "angle_from_the_leaving_atom": 94}, {"atoms": "Hf6–O14", "group": "O(P)", "length_ang": 2.072, "bond_order": 0.6, "charge": -0.94, "hydrogen_bonds_accepted": 0, "angle_from_the_leaving_atom": 62}, {"atoms": "Hf6–O16", "group": "OH₂", "length_ang": 2.244, "bond_order": 0.39, "charge": -0.71, "hydrogen_bonds_accepted": 0, "angle_from_the_leaving_atom": 68}, {"atoms": "Hf6–O17", "group": "OH₂", "length_ang": 2.252, "bond_order": 0.4, "charge": -0.69, "hydrogen_bonds_accepted": 0, "angle_from_the_leaving_atom": 126}]}, "the products' complex"], "barrier_at_25_C_kJ_per_mol": {"ωB97M-V": 77.5, "PBE0-D3(BJ)": 77.0, "r²SCAN-D4": 72.4, "LC-ωPBE-D3(BJ)": 82.9, "ωB97M-V in C-PCM": 95.5}}, "net_reaction": {"about": "That bond's reaction with the neutral reagent, between separate molecules in the continuum with no explicit water, each at 1 mol/L but for water, which is pure. Against eight measured equilibria, ωB97M-V's net reactions are 28 kJ/mol (109%) too favourable for the four in which HF replaces a borate's OH, and 6 (47%) off on average for the rest.", "smiles": "O=P(O)(O)O + [OH][Hf]([OH])([OH])[NH][Hf]([OH])([OH])[OH] >> O=P(O)(O)[O][Hf]([OH])([OH])[OH] + [NH2][Hf]([OH])([OH])[OH]", "free_energy_at_25_C_kJ_per_mol": {"ωB97M-V": -89.9, "PBE0-D3(BJ)": -86.9, "r²SCAN-D4": -87.4, "LC-ωPBE-D3(BJ)": -95.0, "CCSD(T)": -86.6, "ωB97M-V in C-PCM": -79.1}, "energy_without_thermal_terms_by_ωB97M-V_kJ_per_mol": -87.0}, "other_saddles_or_held_points": {"about": "These are the structures' own B3LYP-D4 energies, with no thermal terms, above the reactants' complex. None is on the paths above.", "list": [{"between": ["intermediate 1", "an intermediate with the bond whole, and a new group other than water on the metal"], "is_a_saddle": true, "energy_kJ_per_mol": 22.6, "changing_bonds_ang": ["O–H 2.23"]}, {"between": ["intermediate 1", "an intermediate with the bond whole, and a new group other than water on the metal"], "is_a_saddle": true, "energy_kJ_per_mol": 27.7, "changing_bonds_ang": ["Hf–O 2.88"]}, {"between": ["the reactants' complex", "an intermediate with the bond whole, and a new group other than water on the metal"], "is_a_saddle": true, "energy_kJ_per_mol": 35.7, "changing_bonds_ang": ["Hf–O 3.32"]}, {"between": ["an intermediate with the bond whole, and a new group other than water on the metal", "an intermediate with the bond whole, and a new group other than water on the metal"], "is_a_saddle": true, "energy_kJ_per_mol": 50.4, "changing_bonds_ang": ["Hf–O 3.14"]}]}, "starts_in_the_search": 11000, "doubts": ["Some of these results are doubtful; see the notes after them."], "series": ["M(OH)₃–NHM(OH)₃, in which what changes is the element M", "Hf(OH)₃–NHHf(OH)₃ with each etchant"], "structures_ang": {"the separate cluster": ["O 2.232 0.226 0.651", "Hf 1.220 0.560 -1.059", "O 1.689 -0.784 -2.447", "O 1.539 2.410 -1.740", "N -0.755 0.407 -0.520", "Hf -1.513 -0.475 1.179", "O 0.118 -0.719 2.287", "O -2.917 0.690 1.996", "O -2.389 -2.227 0.737", "H 3.111 -0.177 0.692", "H 1.105 -1.421 -2.881", "H 1.781 2.649 -2.646", "H -1.417 0.943 -1.093", "H 0.967 -0.441 1.878", "H -2.789 1.306 2.732", "H -1.982 -2.946 0.234"], "the reactants' complex": ["O -0.015 -2.566 1.732", "Hf -0.535 -0.600 2.021", "O 0.507 -0.240 3.687", "O -0.814 1.617 1.861", "N 1.338 -0.196 0.636", "Hf 1.497 -1.036 -1.377", "O -0.338 -1.614 -1.940", "O 1.597 -2.961 -0.200", "O 1.473 0.776 -2.295", "O -2.193 3.956 -1.910", "P -1.445 2.621 -1.415", "O -2.547 1.657 -1.071", "O -0.652 2.175 -2.715", "O -0.467 2.929 -0.306", "O -1.696 -0.510 0.112", "O -2.305 -0.925 2.942", "O 3.254 -1.633 -2.110", "H -0.588 -3.288 2.027", "H 0.749 0.566 4.160", "H -0.486 2.157 2.596", "H 1.429 0.824 0.593", "H -0.600 -2.472 -2.302", "H 2.460 -3.272 0.112", "H 2.254 1.336 -2.418", "H -0.672 2.152 1.001", "H -2.058 0.345 -0.283", "H 0.188 1.623 -2.537", "H 0.967 -2.933 0.607", "H -1.318 -1.009 -0.659", "H -3.134 -1.110 2.480", "H -1.590 4.676 -2.163", "H 3.614 -2.530 -2.073", "H 2.127 -0.513 1.210"], "saddle 1": ["O 0.954 -0.740 -2.864", "Hf 0.083 -1.899 -1.204", "O 1.552 -1.004 0.200", "O -0.816 -2.539 0.667", "N -0.919 0.151 -0.917", "Hf -0.058 2.197 -0.652", "O -1.722 2.463 0.823", "O 1.210 2.931 0.699", "O -0.921 3.666 -1.681", "O -1.521 1.061 2.911", "P -0.307 0.147 2.966", "O -0.632 -1.340 2.838", "O 0.259 0.376 4.476", "O 0.796 0.573 1.990", "O -1.377 -2.719 -2.205", "O 1.486 -3.308 -1.487", "O 1.286 1.645 -2.103", "H 1.720 -1.123 -3.320", "H 2.248 -1.578 0.554", "H 1.256 -0.362 0.961", "H -1.571 -0.007 -0.141", "H -2.631 2.383 0.494", "H 1.025 -0.185 4.682", "H -0.694 3.868 -2.600", "H -1.695 -2.946 0.640", "H -0.727 -2.012 1.581", "H 1.314 2.274 1.422", "H -1.664 1.899 1.693", "H -2.181 -3.121 -2.544", "H 2.436 -3.262 -1.312", "H 1.172 0.243 -2.635", "H 2.167 2.035 -2.190", "H -1.529 0.229 -1.742"], "intermediate 1": ["O 3.259 0.102 -0.788", "Hf 2.285 -1.300 0.385", "O 1.485 -2.074 -1.369", "O 2.178 0.170 1.855", "N 0.199 -1.810 1.090", "Hf -1.533 -0.543 0.397", "O -1.544 0.502 2.105", "O -3.087 0.555 -0.770", "O -1.032 -1.633 -1.537", "O 1.065 2.338 1.051", "P 0.502 2.205 -0.421", "O -0.253 0.870 -0.513", "O 1.746 2.102 -1.391", "O -0.292 3.421 -0.769", "O 3.553 -2.613 1.143", "O -2.847 3.057 -1.433", "O -2.946 -1.833 0.846", "H 4.073 0.490 -0.430", "H 1.984 -1.967 -2.193", "H 1.523 1.484 1.405", "H 0.007 -2.782 0.823", "H -0.912 1.218 2.266", "H -3.024 1.535 -1.027", "H -3.387 3.630 -0.868", "H 1.818 -0.047 2.728", "H 3.826 -3.459 0.759", "H -4.024 0.331 -0.661", "H -0.034 -1.856 -1.585", "H -1.901 3.249 -1.180", "H -1.517 -2.456 -1.704", "H 2.365 1.308 -1.188", "H -3.728 -2.391 0.858", "H 0.191 -1.803 2.115"], "saddle 2": ["O -3.028 2.175 0.686", "Hf -1.987 0.614 0.008", "O -2.251 0.945 -1.951", "O -1.401 0.213 2.161", "N 0.065 1.508 -0.048", "Hf 1.964 0.403 -0.549", "O 2.198 1.557 -2.169", "O -3.964 -0.458 0.483", "O 3.743 -0.634 -1.627", "O 0.192 -2.628 1.430", "P 1.508 -1.748 1.697", "O 2.169 -1.521 0.293", "O 2.376 -2.521 2.640", "O 1.066 -0.349 2.146", "O -1.410 -1.388 -0.283", "O 0.612 -0.887 -1.908", "O 3.144 1.479 0.657", "H -3.725 2.349 1.330", "H -2.593 1.758 -2.348", "H -1.563 0.935 2.787", "H 0.233 1.954 0.860", "H 2.524 1.308 -3.044", "H -4.799 0.038 0.469", "H 4.411 -0.085 -2.067", "H -0.404 -0.036 2.240", "H -2.036 -2.057 -0.596", "H -4.163 -1.357 0.174", "H 4.222 -1.305 -1.114", "H -0.167 -1.234 -1.374", "H -0.447 -2.177 0.797", "H 0.219 -0.399 -2.649", "H 3.274 1.269 1.592", "H 0.021 2.279 -0.723"], "intermediate 2": ["O -0.040 0.516 2.184", "Hf -1.375 2.035 1.089", "O -2.514 3.452 0.272", "O 3.386 -3.241 -0.956", "N -1.139 1.005 -0.949", "Hf -0.179 -0.968 -1.302", "O 0.846 -2.966 -1.530", "O -1.984 2.462 2.973", "O 0.482 2.871 0.804", "O 2.537 1.477 0.156", "P 2.376 0.037 -0.461", "O 1.622 0.110 -1.827", "O 1.304 -0.764 0.356", "O 3.730 -0.599 -0.521", "O -2.791 0.274 1.136", "O -1.535 -1.735 0.032", "O -0.976 -1.260 -3.064", "H 0.521 -0.035 1.562", "H -3.077 4.113 0.695", "H 0.676 -3.459 -2.348", "H -2.089 0.930 -1.330", "H 1.818 -3.115 -1.288", "H 3.614 -2.293 -0.759", "H -2.383 -0.573 0.753", "H 3.542 -3.722 -0.129", "H -3.165 0.049 2.003", "H -1.833 1.941 3.772", "H 0.529 3.700 0.305", "H -1.256 -2.338 0.736", "H 1.686 2.005 0.389", "H -0.498 -0.105 2.771", "H -1.163 -1.498 -3.976", "H -0.671 1.694 -1.548"], "held point 1": ["O -3.499 2.279 -0.297", "Hf -2.657 0.119 -0.633", "O -3.444 -0.796 0.962", "O 4.996 0.480 0.743", "N -1.471 -1.454 -1.256", "Hf 1.560 -1.265 1.092", "O -0.017 -0.768 2.293", "O -4.240 -0.020 -1.880", "O -1.238 1.055 0.863", "O 1.176 0.949 -2.273", "P 2.005 0.483 -1.117", "O 2.185 -1.059 -0.978", "O 1.421 0.787 0.300", "O 3.428 1.163 -1.251", "O -1.375 1.290 -2.072", "O 1.231 -3.191 0.853", "O 3.241 -1.107 2.160", "H -3.247 2.765 0.505", "H -3.024 -0.928 1.823", "H -0.501 -1.457 2.771", "H -1.394 -2.354 -0.783", "H 4.413 -0.083 1.314", "H 4.061 0.929 -0.496", "H -0.371 1.160 -2.140", "H 5.238 1.239 1.296", "H -1.551 2.236 -2.184", "H -5.002 0.575 -1.891", "H -0.951 0.364 1.534", "H 0.964 -3.816 0.168", "H -0.365 1.280 0.467", "H -4.445 2.448 -0.439", "H 3.686 -1.858 2.580", "H -0.811 -1.443 -2.033"], "the products' complex": ["O -0.562 -3.078 2.529", "Hf -0.885 -1.618 1.215", "O 0.478 -2.158 -0.234", "O 0.781 -0.399 2.111", "N -2.104 -0.595 2.989", "Hf 0.737 0.738 -2.692", "O 1.997 -0.311 -1.210", "O 1.270 1.929 -4.210", "O 0.815 -1.004 -3.659", "O -0.188 2.627 0.927", "P 1.149 2.514 0.240", "O 2.070 1.435 0.810", "O 1.848 3.954 0.415", "O 1.005 2.282 -1.290", "O -1.400 0.357 0.334", "O -1.254 0.728 -2.320", "O -2.538 -2.348 0.361", "H -0.794 -3.250 3.451", "H 0.198 -2.741 -0.955", "H 1.382 -0.837 2.732", "H -1.535 -0.487 3.834", "H 2.186 0.276 -0.425", "H 1.424 1.603 -5.108", "H 1.114 -1.910 -3.516", "H 1.304 0.327 1.634", "H -1.839 0.154 -2.836", "H 2.740 4.007 0.032", "H -1.428 0.433 -0.662", "H 1.467 -1.097 -0.830", "H -2.920 -1.151 3.260", "H -0.992 1.219 0.650", "H -3.072 -1.937 -0.332", "H -2.453 0.338 2.752"], "saddle 3": ["O -0.628 -3.020 0.779", "Hf -0.509 -1.953 -1.207", "O -0.711 -3.728 -2.108", "O -0.371 -0.794 -2.896", "N 1.465 -1.432 -0.787", "Hf 0.887 1.657 -0.032", "O 2.866 1.343 -0.048", "O 0.830 3.606 -0.505", "O -1.292 1.571 -0.603", "O -0.098 0.872 3.636", "P -0.523 -0.140 2.595", "O -2.123 0.002 2.331", "O -0.345 -1.601 2.926", "O 0.154 0.194 1.238", "O -2.129 -0.893 -0.517", "O 0.940 1.319 -2.249", "O 1.058 2.564 2.022", "H -0.512 -2.497 1.648", "H -1.494 -4.293 -2.043", "H -0.965 -0.808 -3.659", "H 2.195 -1.436 -1.501", "H 3.278 0.525 -0.357", "H 0.477 4.327 0.032", "H -1.698 0.638 -0.615", "H 0.637 2.032 2.770", "H -2.404 0.915 2.151", "H -0.105 -3.832 0.866", "H -1.582 2.026 -1.408", "H -2.356 -0.902 0.428", "H 1.834 1.234 -2.617", "H 0.408 0.513 -2.588", "H 0.915 3.508 2.188", "H 1.902 -1.518 0.130"]}, "notes_on_the_results": {"doubts": ["Another path's highest level is nearly as low, and its barrier differs by over 10 kJ/mol. Which of the two is taken is uncertain.", "The highest point of the climb is held point 1, and no saddle, so the barrier is only a rough one."]}, "run_times": ["search by a learned potential (OrbMol-v2) plus a model of solvation (33 atoms): 898 s on 32 vCPUs (AMD EPYC).", "convergence of saddles, with the descents to their ends, by B3LYP-D4 in C-PCM water, in PySCF, 11 runs (33 atoms): 744 to 6,623 s each on 16 vCPUs (AMD EPYC, Intel Xeon).", "relaxation of the lowest candidates by B3LYP-D4 in C-PCM water, in PySCF, 9 runs (33 atoms): 269 to 1,523 s each on 16 vCPUs (AMD EPYC).", "search by a learned potential (OrbMol-v2) plus a model of solvation, 9 runs (10 to 33 atoms): 53 to 2,462 s each on 16 vCPUs (AMD EPYC, Intel Xeon).", "vibrations by B3LYP-D4 in C-PCM water, in PySCF, 22 runs (33 atoms): 725 to 2,128 s each on 32 vCPUs (AMD EPYC, Intel Xeon).", "def2-TZVPD single points in PySCF, in four functionals in SMD water, and in ωB97M-V also in C-PCM and a vacuum, 15 runs (33 atoms): 1,293 to 2,976 s each on 8 vCPUs (AMD EPYC, Intel Xeon).", "relaxed scan of a bond by B3LYP-D4 in C-PCM water, in PySCF (33 atoms): 1,791 s on 16 vCPUs (AMD EPYC).", "relaxation of the lowest candidates by B3LYP-D4 in C-PCM water, in PySCF, 2 runs (14 to 16 atoms): 258 to 346 s each on 8 vCPUs (AMD EPYC, Intel Xeon).", "vibrations by B3LYP-D4 in C-PCM water, in PySCF, 4 runs (14 to 17 atoms): 200 to 328 s each on 16 vCPUs (AMD EPYC).", "relaxation of the lowest candidates by B3LYP-D4 in C-PCM water, in PySCF, 5 runs (8 to 17 atoms): 66 to 279 s each on 4 vCPUs (AMD EPYC, Intel Xeon).", "def2-TZVPD single points in PySCF, in four functionals in SMD water, and in ωB97M-V also in C-PCM and a vacuum, 7 runs (8 to 17 atoms): 134 to 563 s each on 4 vCPUs (AMD EPYC, Intel Xeon).", "search by a learned potential (OrbMol-v2) plus a model of solvation, 2 runs (8 to 10 atoms): 161 to 248 s each on 4 vCPUs (AMD EPYC).", "vibrations by B3LYP-D4 in C-PCM water, in PySCF, 3 runs (8 to 10 atoms): 79 to 259 s each on 4 vCPUs (AMD EPYC, Intel Xeon)."]}